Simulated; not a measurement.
{"formula": "C6H14O", "space_group": "C2/m", "property": "effective masses", "method": {"name": "r²SCAN+rVV10 without spin–orbit coupling or phonons, as the bare bands' conductivity masses, averaged over each edge's carriers at 300 K", "program": "The DFT code and BoltzTraP2 26.3.1"}, "notes": ["A carrier's mass is the harmonic mean over directions.", "The distance to the next band is the least at one k-point, among the states within 0.1 eV of the edge.", "Values are capped at 50 mₑ. A heavier mass is only rough, and the interpolation's noise can make it far too light.", "Coordinates of k are in the reciprocal axes of the conventional cell.", "The remaining notes are on the crystal's structure and ground state.", "In a crystal of molecules, the gap in r²SCAN+rVV10 was typically 35 to 45% narrower than by G₀W₀ in our tests."], "caution": "Some of these results are doubtful; see the notes after them.", "values": {"electron_mass_mₑ": 1.1, "electron_masses_by_direction_mₑ": {"along b": 0.87, "at 29° from [101]": 1.2, "at 17° from [10−1]": 1.3}, "electron_density_of_states_mass_mₑ": 1.1, "effective_density_of_conduction_states_at_300_K_per_cm3": 2.8e+19, "conduction_bottom_at": "Γ", "distance_to_the_next_conduction_band_eV": 0.69, "hole_mass_mₑ": 5.6, "hole_masses_by_direction_mₑ": {"along b": 3.0, "along c": 5.2, "normal to the bc plane": "over 50"}, "hole_density_of_states_mass_mₑ": 7.6, "effective_density_of_valence_states_at_300_K_per_cm3": 5.3e+20, "valence_top_at": "zone-boundary point k = (1, 0, 0)", "distance_to_the_next_valence_band_eV": 0.15}, "structure": {"cell": {"a": 14.617, "b": 7.4, "c": 6.041, "beta": 101.94}, "sites": [["C", "4i", 0.0975, 0, 0.2558], ["C", "4i", 0.2029, 0, 0.3243], ["C", "4i", 0.3391, 0, 0.1487], ["C", "4i", 0.3516, 0, 0.9048], ["C", "8j", 0.1178, 0.3302, 0.7287], ["H", "4i", 0.0664, 0, 0.4053], ["H", "4i", 0.4256, 0, 0.8974], ["H", "8j", 0.0435, 0.3239, 0.7325], ["H", "8j", 0.073, 0.1192, 0.1545], ["H", "8j", 0.1229, 0.3312, 0.5508], ["H", "8j", 0.1519, 0.2091, 0.8105], ["H", "8j", 0.1813, 0.38, 0.1823], ["H", "8j", 0.2272, 0.1192, 0.4282], ["O", "4i", 0.2387, 0, 0.1237]], "relaxed_in": "r²SCAN+rVV10", "starting_structure": "a measured one from the Crystallography Open Database"}, "ground_state": {"method": "r²SCAN+rVV10", "program": "dft", "energy_above_hull_meV_per_atom": 78, "magnetic_order": "none"}, "notes_on_the_results": {"notes": ["The valence band comes within 0.02 eV of its top at Γ too.", "Holes, whose edge lies at the zone-boundary point k = (1, 0, 0): 2.96 mₑ along b, 5.23 along c and 120 normal to the bc plane, with a harmonic mean of 5.58. Their band comes within 0.02 eV of that edge at Γ, where the gap counts as direct. Their density-of-states mass, with all bands and valleys, is 7.61 mₑ. At the edge's own wavevector, the next band lies 0.40 eV lower. Among the states within 0.1 eV of the edge, that vertical distance falls to about 0.15 eV.", "The remaining notes are on the crystal's structure and ground state.", "Its volume ends 9% smaller than in the measured structure from which it began. The calculation leaves out thermal and zero-point expansion."], "on_the_method": {"known_error": "We have no test on crystals of molecules or on bands as narrow as its holes', whose masses depend strongly on the functional, and whose real carriers often hop as small polarons."}}, "run_times": {"this_property": ["r²SCAN+rVV10 single point with band energies, 6 runs (42 atoms, 32 k-points): from 5 s (bands at 1 k-point) to 23 s (bands at 320 k-points) on 16 vCPUs (AMD EPYC), summing to 78 s.", "BoltzTraP2, band interpolation and Boltzmann transport (42 atoms, 3 bands, 439 irreducible k-points): 5 s on 4 vCPUs (AMD EPYC).", "Together these used 21 vCPU-minutes."]}}